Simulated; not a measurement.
{"formula": "LaTiAs", "space_group": "P4/nmm", "property": "relaxed structure and formation energy", "method": {"name": "r²SCAN", "program": "dft", "known_error": "On compounds other than oxides and halides in our tests, it missed measured formation enthalpies by 0.06 eV per atom and volumes by 1.6% on average. Its competing phases and elements may have used any of our builds. Put on one zero, their energies agreed within 0.13 meV per atom in nine of ten, but about one magnetic run in fifty ended in another state."}, "notes": ["A learned potential took the relaxation's first steps, and DFT finished it. No distortion of lower symmetry was looked for, except any that an order of spins or orbitals brings, so the crystal may be unstable against one.", "The hull is built from a list of measured and predicted phases of these elements, in the same method. Most of those were relaxed by a learned potential and then loosely by DFT, which in a few left the potential's cell as it was.", "In our tests the cohesive energies of 22 transition metals missed by 0.4 eV per atom on average, and a compound carries its elements' errors in proportion.", "The states at the Fermi level are averaged over about 0.1 eV.", "Our list of phases has no other structure of this formula, so none was compared.", "r²SCAN can give a metal moments that are too large, or that the real one lacks, and can choose the wrong order."], "structure": {"origin_choice": 2, "cell": {"a": 4.062, "c": 8.369}, "sites": [["La", "2c", 0.25, 0.25, 0.349], ["Ti", "2a", 0.75, 0.25, 0], ["As", "2c", 0.25, 0.25, 0.788]], "relaxed_in": "r²SCAN", "before_relaxation": {"source": "a calculated one from the Alexandria database", "space_group": "P4/nmm", "origin_choice": 2, "cell": {"a": 4.076, "c": 8.2}, "sites": [["La", "2c", 0.25, 0.25, 0.3498], ["Ti", "2a", 0.75, 0.25, 0], ["As", "2c", 0.25, 0.25, 0.7831]]}}, "values": {"formation_energy_eV_per_atom": -1.085, "energy_above_hull_meV_per_atom": 140, "cohesive_energy_eV_per_atom": 4.91, "band_gap_eV": 0.0, "states_at_fermi_level_per_eV_per_atom": 0.48, "unenhanced_sommerfeld_coefficient_mJ_per_K2_per_mol_of_atoms": 1.14, "density_g_per_cm3": 6.29, "volume_Å3_per_atom": 23.02, "magnetic_order": "antiferromagnetic", "kind_of_order_is_decided_in_this_method": true, "net_moment_μB_per_formula_unit": 0.0, "dimensions_of_bonding": 3, "is_polar": false, "nearest_neighbours_Å": {"Ti–As": 2.7, "La–As": 3.09}, "neighbours": {"La": "5 As (4 at 3.09 and 1 at 3.67 Å), 4 Ti at 3.56 Å and 4 La at 3.83 Å", "Ti": "4 As at 2.70 Å, 4 Ti at 2.87 Å and 4 La at 3.56 Å [TiAs₄ tetrahedron, angles 98 to 116°]", "As": "4 Ti at 2.70 Å and 5 La (4 at 3.09 and 1 at 3.67 Å)"}, "lowest_mixture_of_other_formulas": [{"formula": "LaAs", "space_group": "Fm-3m", "share_of_atoms": 0.667, "formation_energy_eV_per_atom": -1.838, "structure_is_from": "the Materials Project"}, {"formula": "Ti", "share_of_atoms": 0.333}], "energy_above_that_mixture_meV_per_atom": 140}, "notes_on_the_results": {"notes": ["Through its 5 As, La shares edges with 8 La and 4 Ti, and corners with 4 La (La–As–La 136°) and 12 Ti. Through its 4 As, Ti shares edges with 4 La and 4 Ti, and corners with 12 La and 4 Ti (Ti–As–Ti 98°).", "The formation energy is relative to double hcp La, ω-Ti (lower in r²SCAN than its usual form) and black As (not its usual form)."]}, "run_times": {"relaxation_and_ground_state": ["The learned potential PET-MAD, first guess at the structure, which DFT may not use (6 atoms): 11 s on 4 vCPUs (Intel Xeon).", "r²SCAN single point, 16 runs: from 6 s (6 atoms, 294 k-points, light settings) to 64 s (6 atoms, 576 k-points, spin-polarised) on 4 vCPUs, summing to 5.8 min.", "r²SCAN single point, 7 runs (12 atoms, spin-polarised): from 9 s (192 k-points, light settings) to 35 s (288 k-points) on 16 vCPUs, summing to 1.8 min.", "r²SCAN relaxation, 4 runs (spin-polarised): from 8 s (6 atoms, 294 k-points, 5 steps) to 23 s (12 atoms, 160 k-points, 6 steps) on 16 vCPUs (AMD EPYC), summing to 60 s.", "r²SCAN single point with band energies (6 atoms, 576 k-points, bands at 160 k-points, spin-polarised): 18 s on 16 vCPUs (AMD EPYC).", "Together these used 74 vCPU-minutes."]}}